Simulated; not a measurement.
{"formula": "Dy3GaO6", "space_group": "Cmc2_1", "property": "lattice thermal conductivity", "of": {"temperature_K": 600}, "method": {"name": "the phonons' Boltzmann equation with three-phonon, four-phonon and isotope scattering, and wave-like tunnelling between branches, on forces from r²SCAN", "program": "Our DFT code, phono3py 4.13 and FourPhonon 1.3, with our own scripts for the force constants", "known_error": "In our test of r²SCAN near 300 K on 44 crystals that are bonded in three dimensions, it lay typically 13% above single crystals' measured values and 50% above polycrystals', and one in ten was off by a factor of 2."}, "notes": ["The conductivity is a mean over directions, for the perfect lattice as it is at 0 K, whether or not that survives to this temperature.", "The force constants were fitted to the forces in 70 randomly displaced supercells, with Born charges found by perturbation theory in our DFT code with r²SCAN.", "The strongest bonds set the cubic forces' share, which says little of a loosely held atom.", "The carriers' medians are weighted by the heat that each mode carries, and that of the free path needn't be the product of the other two. These medians follow whichever modes still carry the heat, so more scattering can raise them.", "Branches are counted from the lowest at each wavevector.", "The phonons' mesh has 270 wavevectors, and a listed mode's share of the heat is that of all its equivalent wavevectors together. The modes nearest Γ also stand for the longer waves that the mesh misses, so their shares, and those of the lowest frequencies, depend on the mesh.", "Tunnelling between branches is in the conductivity, and is left out of the shares of the heat and of the medians.", "The 4f levels of Dy, which scatter phonons and hold heat in a real crystal, are left out.", "An element's sites are numbered in the order in which the structure lists them.", "Wavevectors q are in the reciprocal axes of the conventional cell.", "Our tests of these vibrations against measurement had no crystal with a partly filled 4f shell in the core.", "The remaining notes are on the crystal's structure and ground state.", "Dy is calculated as trivalent, with its 4f electrons held in the core, so their moment and levels are left out. Its PAW file is pslibrary's, regenerated with an added f projector that was set by agreement with VASP.", "The gap in r²SCAN is usually too narrow, but the 4f levels that are left out, above all Pr's and Tb's, can really lie inside a wide gap, and make the real one narrower still."], "structure": {"cell": {"a": 8.828, "b": 11.065, "c": 5.399}, "sites": [["Dy", "4a", 0, 0.1023, 0], ["Dy", "8b", 0.1929, 0.3948, 0.0479], ["Ga", "4a", 0, 0.3069, 0.5787], ["O", "4a", 0, 0.284, 0.2423], ["O", "4a", 0, 0.4611, 0.7208], ["O", "8b", 0.1603, 0.0163, 0.2748], ["O", "8b", 0.158, 0.2365, 0.7567]], "relaxed_in": "r²SCAN", "starting_structure": "a measured one from the Crystallography Open Database"}, "values": {"conductivity_W_per_m_K": 3.0, "conductivity_by_axis_W_per_m_K": {"a": 2.9, "b": 2.5, "c": 3.6}, "isotopically_pure_conductivity_W_per_m_K": 3.0, "conductivity_in_100_nm_grains_W_per_m_K": 2.3, "conductivity_by_axis_within_one_100_nm_grain_W_per_m_K": {"a": 2.2, "b": 2.0, "c": 2.7}, "frequency_below_which_heat_is_carried_in_100_nm_grains_cm-1": {"50%": 59, "90%": 190}, "percent_of_heat_by_the_lowest_three_branches_in_100_nm_grains": 68, "lattice_thermal_diffusivity_mm2_per_s": 1.0, "isochoric_heat_capacity_MJ_per_m3_K": 2.94, "heat_carriers": {"median_free_path_nm": 29, "median_speed_km_per_s": 2.6, "median_lifetime_ps": 9.6, "percent_of_heat_capacity_that_carries_half_the_heat": 0.47}, "frequency_below_which_heat_is_carried_cm-1": {"50%": 53, "90%": 150}, "percent_of_heat_by_frequency_cm-1": {"0 to 50": 47, "50 to 100": 36, "100 to 150": 8, "150 to 200": 3, "200 to 250": 1, "250 to 300": 1, "300 to 350": 1, "over 350": 4}, "percent_of_heat_by_branch": {"1": 20, "2": 31, "3": 25, "4": 4, "5": 1, "6": 1, "7 to 60": 17}, "modes_that_carry_the_most_heat": [{"branch": 3, "at": "q = (0, 0, 1/9)", "equivalent_wavevectors": 2, "frequency_cm-1": 42, "speed_km_per_s": 6.0, "lifetime_ps": 27, "percent_of_heat": 6.5}, {"branch": 3, "at": "q = (1/5, 0, 0)", "equivalent_wavevectors": 2, "frequency_cm-1": 43, "speed_km_per_s": 5.6, "lifetime_ps": 18, "percent_of_heat": 4.4}, {"branch": 2, "at": "q = (1/5, 0, 1/9)", "equivalent_wavevectors": 4, "frequency_cm-1": 34, "speed_km_per_s": 3.2, "lifetime_ps": 31, "percent_of_heat": 4.3}, {"branch": 2, "at": "q = (1/5, 1/3, 0)", "equivalent_wavevectors": 4, "frequency_cm-1": 39, "speed_km_per_s": 3.1, "lifetime_ps": 24, "percent_of_heat": 3.7}, {"branch": 3, "at": "q = (1/5, 0, 1/9)", "equivalent_wavevectors": 4, "frequency_cm-1": 55, "speed_km_per_s": 5.1, "lifetime_ps": 9.6, "percent_of_heat": 3.3}, {"branch": 1, "at": "q = (1/5, 1/3, 1/9)", "equivalent_wavevectors": 8, "frequency_cm-1": 42, "speed_km_per_s": 2.9, "lifetime_ps": 13, "percent_of_heat": 3.2}, {"branch": 3, "at": "q = (0, 1/3, 0)", "equivalent_wavevectors": 2, "frequency_cm-1": 56, "speed_km_per_s": 5.3, "lifetime_ps": 9.8, "percent_of_heat": 3.1}, {"branch": 2, "at": "q = (1/5, 1/3, 1/9)", "equivalent_wavevectors": 8, "frequency_cm-1": 44, "speed_km_per_s": 2.8, "lifetime_ps": 12, "percent_of_heat": 2.7}], "heat_capacity_weighted_anharmonic_linewidth_percent_of_frequency": 4.0, "cubic_forces_at_classical_thermal_displacements_percent_of_harmonic": 22, "four_phonon_percent_of_heat_carrying_phonons_scattering": 10, "tunnelling_percent_of_conductivity": 17}, "ground_state": {"method": "r²SCAN", "program": "our DFT code", "energy_above_hull_meV_per_atom": 0, "magnetic_order_without_4f_moments": "none"}, "notes_on_the_results": {"notes": ["The conductivity would be 10% higher without four-phonon scattering, and unchanged in the relaxation-time approximation.", "Our own correction for the longest sound waves, which phono3py's mesh samples poorly, gives 15% of the conductivity.", "The grains' walls are taken to scatter every phonon. The conductivity in grains includes 0.52 W/(m K) of tunnelling, which was calculated again with the walls' scattering added to the modes' widths. The values by axis within one grain include tunnelling.", "Tunnelling isn't calculated again for the mean values without four-phonon scattering and with one isotope of each element, but is held at 0.52 W/(m K).", "By the fitted force constants, the lowest optical mode at Γ is 75 cm⁻¹, with 81% of its kinetic energy on Dy (64% on Dy2 and 17% on Dy1) and 13% on Ga; and the lowest mode of the waves that double the cell, at q = (1/2, 1/2, 0), is 59 cm⁻¹, with 84% of its kinetic energy on Dy (44% on Dy2 and 40% on Dy1). A mode can be low because its atoms are heavy, so these shares needn't show which atom is held most loosely.", "A separate calculation of its harmonic spectrum, by frozen waves, found no imaginary mode at its own wavevectors."]}, "run_times": {"this_property": ["Drawing of randomly displaced supercells: 3 s on 4 vCPUs (AMD EPYC).", "Our DFT code, r²SCAN single point, 69 runs: from 9 s (60 atoms, 4 k-points) to 2.1 min (100 atoms, 2×2×2 k-mesh) on 4 vCPUs, summing to 41 min.", "Our DFT code, r²SCAN single point, 5 runs: from 11 s (100 atoms, 4 k-points) to 37 s (80 atoms, 2×2×2 k-mesh) on 16 vCPUs, summing to 87 s.", "Our DFT code, r²SCAN DFPT permittivity and Born charges with their ground state (20 atoms, 48 k-points, 96-point k-mesh for the field's response in a reduced basis): 17 min on 4 vCPUs (AMD EPYC 7R43).", "phono3py and FourPhonon, phonon Boltzmann transport with three-phonon scattering and randomly sampled four-phonon processes, after a fit of force constants to given forces (20 atoms, 270 three-phonon q-points): 6.0 min on 16 vCPUs (AMD EPYC).", "Together these used 5.9 vCPU-hours."]}}